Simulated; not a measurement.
{"formula": "Ta3Ge", "space_group": "P4_2/n", "property": "Raman spectrum", "method": {"name": "harmonic modes at Γ, from force constants by perturbation theory in r²SCAN", "program": "The DFT code, with our own scripts for the modes and their symmetries", "known_error": "In our tests on 8 metals, half of 23 measured Raman lines were met within 2.1%, but three were 13 to 15% off."}, "notes": ["Only a few kinds of bond are examined in naming a mode's motion, so it may also stretch others.", "The lines' areas aren't calculated.", "The k-points can move a metal's low modes far: in our tests a denser mesh raised one by half in one metal, and made a large imaginary one real in another.", "The values leave out spin–orbit coupling."], "caution": "Some of these results are doubtful; see the notes after them.", "values": {"lines_allowed_by_symmetry": 36, "strongest_line_cm-1": null, "strongest_line_percent_of_area": null, "strongest_line_efficiency_1e-9_per_cm_per_sr": null, "total_efficiency_1e-9_per_cm_per_sr": null, "lines": [{"frequency_cm-1": 69, "symmetry": "Ag", "kinetic_energy_and_motion": "Ta 87%"}, {"frequency_cm-1": 72, "symmetry": "Ag", "kinetic_energy_and_motion": "Ta 85%, Ge 15%"}, {"frequency_cm-1": 73, "symmetry": "Eg", "kinetic_energy_and_motion": "Ta 87%"}, {"frequency_cm-1": 79, "symmetry": "Eg", "kinetic_energy_and_motion": "Ta 87%"}, {"frequency_cm-1": 84, "symmetry": "Bg", "kinetic_energy_and_motion": "Ta 80%, Ge 20%"}, {"frequency_cm-1": 88, "symmetry": "Ag", "kinetic_energy_and_motion": "Ta 90%"}, {"frequency_cm-1": 93, "symmetry": "Bg", "kinetic_energy_and_motion": "Ta 84%, Ge 16%"}, {"frequency_cm-1": 102, "symmetry": "Eg", "kinetic_energy_and_motion": "Ta 99%"}, {"frequency_cm-1": 109, "symmetry": "Bg", "kinetic_energy_and_motion": "Ta 89%"}, {"frequency_cm-1": 116, "symmetry": "Eg", "kinetic_energy_and_motion": "Ta 93%"}, {"frequency_cm-1": 117, "symmetry": "Bg", "kinetic_energy_and_motion": "Ta 98%"}, {"frequency_cm-1": 119, "symmetry": "Ag", "kinetic_energy_and_motion": "Ta 93%"}, {"frequency_cm-1": 124, "symmetry": "Eg", "kinetic_energy_and_motion": "Ta 99%"}, {"frequency_cm-1": 130, "symmetry": "Eg", "kinetic_energy_and_motion": "Ta 88%"}, {"frequency_cm-1": 136, "symmetry": "Bg", "kinetic_energy_and_motion": "Ta 99%"}, {"frequency_cm-1": 142, "symmetry": "Eg", "kinetic_energy_and_motion": "Ta 97%"}, {"frequency_cm-1": 144, "symmetry": "Ag", "kinetic_energy_and_motion": "Ta 98%"}, {"frequency_cm-1": 150, "symmetry": "Bg", "kinetic_energy_and_motion": "Ta 99%"}, {"frequency_cm-1": 153, "symmetry": "Ag", "kinetic_energy_and_motion": "Ta 97%"}, {"frequency_cm-1": 155, "symmetry": "Ag", "kinetic_energy_and_motion": "Ta 96%"}, {"frequency_cm-1": 155, "symmetry": "Eg", "kinetic_energy_and_motion": "Ta 97%"}, {"frequency_cm-1": 160, "symmetry": "Bg", "kinetic_energy_and_motion": "Ta 98%"}, {"frequency_cm-1": 162, "symmetry": "Ag", "kinetic_energy_and_motion": "Ta 90%"}, {"frequency_cm-1": 171, "symmetry": "Bg", "kinetic_energy_and_motion": "Ta 98%"}, {"frequency_cm-1": 176, "symmetry": "Eg", "kinetic_energy_and_motion": "Ta 90%"}, {"frequency_cm-1": 176, "symmetry": "Ag", "kinetic_energy_and_motion": "Ta 98%"}, {"frequency_cm-1": 185, "symmetry": "Bg", "kinetic_energy_and_motion": "Ta 97%"}, {"frequency_cm-1": 233, "symmetry": "Eg", "kinetic_energy_and_motion": "Ge 77%, Ta 23%; stretches Ta–Ge"}, {"frequency_cm-1": 234, "symmetry": "Bg", "kinetic_energy_and_motion": "Ge 81%, Ta 19%; stretches Ta–Ge"}, {"frequency_cm-1": 248, "symmetry": "Ag", "kinetic_energy_and_motion": "Ge 67%, Ta 33%; stretches Ta–Ge"}, {"frequency_cm-1": 266, "symmetry": "Ag", "kinetic_energy_and_motion": "Ge 90%; stretches Ta–Ge"}, {"frequency_cm-1": 270, "symmetry": "Bg", "kinetic_energy_and_motion": "Ge 82%, Ta 18%; stretches Ta–Ge"}, {"frequency_cm-1": 273, "symmetry": "Eg", "kinetic_energy_and_motion": "Ge 81%, Ta 19%; stretches Ta–Ge"}, {"frequency_cm-1": 279, "symmetry": "Bg", "kinetic_energy_and_motion": "Ge 81%, Ta 19%; stretches Ta–Ge"}, {"frequency_cm-1": 280, "symmetry": "Eg", "kinetic_energy_and_motion": "Ge 79%, Ta 21%; stretches Ta–Ge"}, {"frequency_cm-1": 284, "symmetry": "Ag", "kinetic_energy_and_motion": "Ge 78%, Ta 22%; stretches Ta–Ge"}], "optical_modes_by_where_symmetry_allows_them": {"Raman": "12Ag + 12Bg + 12Eg", "infrared": "11Au + 11Eu", "neither Raman nor infrared": "12Bu"}}, "structure": {"origin_choice": 2, "cell": {"a": 10.254, "c": 5.249}, "sites": [["Ta", "8g", 0.0375, 0.562, 0.2349], ["Ta", "8g", 0.1007, 0.2323, 0.03], ["Ta", "8g", 0.151, 0.6647, 0.7169], ["Ge", "8g", 0.0463, 0.2213, 0.5336]], "relaxed_in": "r²SCAN", "starting_structure": "a calculated one from the Materials Project"}, "ground_state": {"method": "r²SCAN", "program": "dft", "energy_above_hull_meV_per_atom": 0, "magnetic_order": "none"}, "notes_on_the_results": {"notes": ["In r²SCAN the crystal has no gap, so any laser would be in resonance.", "A separate calculation of its harmonic spectrum, by frozen waves, found no imaginary mode at its own wavevectors.", "The remaining notes are on the crystal's structure and ground state.", "Only estimates put some other structures of this formula higher, so one may still be lower. They rest partly on a stored DFT result in the DFT code's r²SCAN+rVV10, shifted by a fit to the scale of the DFT code's r²SCAN, and partly on a structure that a learned potential relaxed, and DFT didn't."]}, "run_times": {"this_property": ["r²SCAN DFPT Γ-point phonons with their ground state (32 atoms, 160 k-points): 4.4 h on 16 vCPUs (Intel Xeon)."]}}